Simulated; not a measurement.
{"formula": "KCd(NO2)3", "space_group": "R3", "property": "electronic permittivity and Born charges", "method": {"name": "HSE06 perturbation theory, with the ions held, on the structure from r²SCAN", "program": "dft", "known_error": "In our tests of HSE06 on 19 crystals without moments, the electronic permittivity was typically 2% from the measured one, and at worst 35% too low."}, "notes": ["The indices and the reflectance, at normal incidence, hold well below the gap and above the vibrations, and the polarisability is by Clausius and Mossotti's relation. A single permittivity is a mean over directions, and the single index and the reflectance follow from the mean electronic permittivity. The principal indices are listed lowest first, and the birefringence is their spread.", "Tensors have x along a and y in the plane of a and b, and a Born tensor is that of the atom at its site's listed position, with a row for each direction of the field. An element's sites are numbered in the structure's order.", "The structure's stability wasn't tested in HSE06.", "The remaining notes are on the crystal's structure and ground state.", "The gap in r²SCAN is typically 20 to 30% too narrow, by our tests."], "caution": "The crystal's structure or ground state is in some doubt; see the notes after the results.", "structure": {"cell": {"a": 7.589, "c": 9.032}, "sites": [["K", "3a", 0, 0, 0], ["Cd", "3a", 0, 0, 0.4726], ["N", "9b", 0.1676, 0.3882, 0.317], ["O", "9b", -0.0004, 0.2331, 0.289], ["O", "9b", 0.1146, 0.7385, 0.4253]], "relaxed_in": "r²SCAN", "starting_structure": "a measured one from the Crystallography Open Database"}, "values": {"electronic_permittivity": 2.56, "refractive_index": 1.6, "principal_refractive_indices": [1.597, 1.601, 1.601], "birefringence": 0.004, "reflectance_below_the_gap": 0.053, "electronic_polarisability_Å3_per_formula_unit": 12.3, "electronic_permittivity_tensor": [[2.56, 0, 0], [0, 2.56, 0], [0, 0, 2.55]], "born_charges_e": [{"site": "K", "mean": 1.29, "tensor": [[1.27, 0.01, 0], [-0.01, 1.27, 0], [0, 0, 1.31]]}, {"site": "Cd", "mean": 2.32, "tensor": [[2.35, 0.03, 0], [-0.03, 2.35, 0], [0, 0, 2.26]]}, {"site": "N", "mean": 0.88, "tensor": [[1.12, 0.78, 0.94], [0.68, 0.7, 0.69], [1.05, 0.44, 0.82]]}, {"site": "O1", "mean": -1.06, "tensor": [[-1.01, -0.89, -0.18], [-0.25, -1.42, 0.14], [-0.56, -0.45, -0.74]]}, {"site": "O2", "mean": -1.03, "tensor": [[-0.69, 0.23, 0.03], [-0.29, -1.12, 0.92], [0.61, 0.31, -1.26]]}]}, "ground_state": {"method": "r²SCAN", "program": "dft", "energy_above_hull_meV_per_atom": 112, "magnetic_order": "none"}, "notes_on_the_results": {"notes": ["The remaining notes are on the crystal's structure and ground state.", "Learned potentials relaxed some other structures of this formula and put them higher, and DFT didn't calculate them, so one may still be lower."]}, "run_times": {"this_property": ["HSE06 single point (11 atoms, 32 k-points): 13 s on 16 vCPUs (Intel Xeon).", "HSE06 DFPT permittivity and Born charges with their ground state (11 atoms, 32 k-points, further k-points of its own for the field's response): 42 s on 16 vCPUs (AMD EPYC).", "Together these used 15 vCPU-minutes."]}}